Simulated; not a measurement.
{"formula": "BaMn3Cr4O12", "space_group": "Im-3", "property": "magnetic moments under pressure", "method": {"name": "r²SCAN+U (U = 1.7 eV on Mn and 1 eV on Cr), from cells of slightly less and more volume with the shape and atoms relaxed, at 0 K", "program": "dft", "known_error": "In our tests of r²SCAN on three strongly magnetic metals, the net moment's fall with pressure was within 12% of the measured one in two of them, but three times too small in YFe₂, and in 29 crystals whose d ln m/d ln V was 1 or more, another meta-GGA found no magnetic order in half, and typically differed by a factor of two in the rest."}, "notes": ["The remaining notes are on the crystal's structure and ground state.", "r²SCAN+U can choose the wrong magnetic order, or give one to a crystal that really has none."], "caution": "The crystal's structure or ground state is in some doubt; see the notes after the results.", "values": {"log_moment_slope_with_log_volume": 0.27, "hydrostatic_bulk_modulus_GPa": 211}, "structure": {"cell": {"a": 7.433}, "sites": [["Ba", "2a", 0, 0, 0], ["Mn", "6b", 0, 0.5, 0.5], ["Cr", "8c", 0.25, 0.25, 0.25], ["O", "24g", 0, 0.1828, 0.3155]], "relaxed_in": "r²SCAN+U (U = 1.7 eV on Mn and 1 eV on Cr)", "starting_structure": "a calculated one from the Alexandria database"}, "ground_state": {"method": "r²SCAN+U", "program": "dft", "energy_above_hull_meV_per_atom": 54, "magnetic_order": "ferromagnetic", "kind_of_order_is_decided_in_this_method": false}, "notes_on_the_results": {"notes": ["With 2% less and more volume (steps of 0.02 in ln V), and the shape and atoms relaxed, in the same magnetic order, the pressure changes by +4.41 and −4.02 GPa, which is a bulk modulus of 211 GPa.", "The integral of the spin density's size, which is 1.21 μB per atom, changes by −0.51% when squeezed and by +0.56% when stretched, so d ln m/d ln V is 0.27. The net moment doesn't change.", "The remaining notes are on the crystal's structure and ground state.", "The ground state's Fermi level lies about 0.2 eV below a gap of about 1.4 eV, with 1 hole between them for every 20 atoms.", "The crystal comes out as a metal with its U, which suits insulators: a U favours moments, and an order of charges or orbitals that would open a gap can be missed."]}, "run_times": {"this_property": ["r²SCAN+U relaxation in a fixed cell, 3 runs (20 atoms, 8×8×8 k-mesh, spin-polarised): from 19 s (2 steps) to 27 s (3 steps) on 16 vCPUs (AMD EPYC), summing to 70 s."]}}